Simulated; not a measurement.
{"formula": "Cs2AlPu3O12", "space_group": "C2/m", "property": "altermagnetism and spin splitting", "method": {"name": "r²SCAN+U (U = 1 eV on Pu)", "program": "dft", "known_error": "Its classing of a given order agreed with a second analysis for all 137 antiferromagnets in our tests, so it is as sure as the calculated order and structure."}, "notes": ["The values leave out spin–orbit coupling.", "The remaining notes are on the crystal's structure and ground state.", "The moments on plutonium are the spins alone, without the orbital moment, which opposes the spin and is usually as large or larger. The real moments on plutonium, and their order, may be quite different, or they may vanish.", "With spin–orbit coupling a gap in r²SCAN+U is usually too narrow, so it needn't be nearer the real one than the gap without.", "r²SCAN+U can choose the wrong magnetic order, or give one to a crystal that really has none.", "With a U, an order of the f orbitals can distort a crystal far more than it really does."], "caution": "The crystal's structure or ground state is in some doubt; see the notes after the results.", "structure": {"cell": {"a": 12.177, "b": 7.807, "c": 7.294, "beta": 119.88}, "sites": [["Cs", "4i", 0.3692, 0, 0.6183], ["Al", "2a", 0, 0, 0], ["Pu", "2c", 0, 0, 0.5], ["Pu", "4e", 0.25, 0.25, 0], ["O", "4i", 0.053, 0, 0.2884], ["O", "4i", 0.3252, 0, 0.0635], ["O", "8j", 0.1224, 0.1761, 0.0566], ["O", "8j", 0.1295, 0.1833, 0.664]], "relaxed_in": "r²SCAN+U (U = 1 eV on Pu)", "starting_structure": "a calculated one from the Alexandria database"}, "values": {"is_altermagnet": false, "largest_spin_moment_within_a_sphere_μB": 1.95}, "ground_state": {"method": "r²SCAN+U", "program": "dft", "energy_above_hull_meV_per_atom": 83, "magnetic_order": "antiferromagnetic"}, "notes_on_the_results": {"notes": ["In the calculated order, spins are parallel out to 3.91 Å, and opposed in all of the Pu2–Pu2 pairs at 6.09 Å and in all of the Pu1–Pu2 pairs at 6.12 Å. An element's sites are numbered as they come in the structure. The real crystal's pattern can be another.", "It isn't an altermagnet, since a translation takes one spin's atoms to the other's, which makes the two spins' bands the same at every k-point. None of the orders that were searched is one.", "The remaining notes are on the crystal's structure and ground state.", "The crystal's relaxation began in space group R-3m with 18 atoms in the primitive cell, and didn't keep that symmetry.", "The ground state's band edges weren't searched for again with spin–orbit coupling, so its gap with that may be too wide."]}}